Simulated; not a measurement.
{"formula": "Ba5In2Sb", "space_group": "I4/mcm", "property": "plasma frequency and Fermi velocity", "method": {"name": "r²SCAN", "program": "The DFT code and BoltzTraP2 26.3.1", "known_error": "In our tests on 28 metals, its plasma frequencies missed the measured ones by 13% in the median and were mostly too high, most of all in the magnets Fe and FeSn, at 1.7 and 2.6 times the measured."}, "notes": ["BoltzTraP2 interpolated the bands from 520 irreducible k-points. The sums over the Fermi surface are at 300 K, without spin–orbit coupling. The plasma frequency is Drude's, unscreened. All electrons are taken to have one mean free path λ, which isn't calculated. Correlations that make electrons heavier are left out.", "These are the figures of the magnetic order that is given, and can change much with that order."], "caution": "The crystal's structure or ground state is in some doubt; see the notes after the results.", "structure": {"cell": {"a": 9.25, "c": 16.324}, "sites": [["Ba", "4c", 0, 0, 0], ["Ba", "16l", 0.1775, 0.6775, 0.1467], ["In", "8h", 0.3889, 0.8889, 0], ["Sb", "4a", 0, 0, 0.25]], "relaxed_in": "r²SCAN", "starting_structure": "a calculated one from the Alexandria database"}, "values": {"plasma_frequency_eV": 1.74, "rms_fermi_velocity_1e5_m_per_s": 3.13, "resistivity_times_mean_free_path_1e-16_ohm_m2": 54.2, "lowest_plasma_frequency_eV": 1.11, "highest_plasma_frequency_eV": 1.98, "resistivity_times_mean_free_path_along_best_axis_1e-16_ohm_m2": 42.3, "resistivity_times_mean_free_path_along_worst_axis_1e-16_ohm_m2": 125, "spin_polarisation_of_current_percent": 10}, "ground_state": {"method": "r²SCAN", "program": "dft", "energy_above_hull_meV_per_atom": 16, "magnetic_order": "ferromagnetic", "kind_of_order_is_decided_in_this_method": false}, "notes_on_the_results": {"notes": ["The plasma frequency is 1.98 eV in the ab plane and 1.11 along c, with a root mean square of 1.74.", "The resistivity times λ is 42.3 × 10⁻¹⁶ Ω m² in the ab plane and 125 along c, with a harmonic mean of 54.2.", "The mean plasma frequency is 1.29 eV for the majority spin and 1.17 eV for the minority spin, which add in squares. In these sums the two spins have 0.32 and 0.20 states per eV and atom, with root-mean-square velocities of 2.96 and 3.38 × 10⁵ m/s. With one relaxation time, the current's spin polarisation is 10%, in favour of the majority spin.", "The remaining notes are on the crystal's structure and ground state.", "The magnetic order is undecided, since the lowest states are too close to rank with confidence. DFT often gives a metal weak moments that the real one lacks, so this one's may not be real."]}, "run_times": {"this_property": ["r²SCAN single point with band energies, 9 runs (16 atoms, 147 k-points, spin-polarised): from 33 s (bands at 18 k-points) to 2.6 min (bands at 520 k-points) on 16 vCPUs (AMD EPYC), summing to 15 min.", "BoltzTraP2, band interpolation and Boltzmann transport, 5 runs (16 atoms, 15 bands): from 3 s (38 irreducible k-points) to 5 s (520 irreducible k-points) on 4 vCPUs (AMD EPYC), summing to 19 s.", "Together these used 3.9 vCPU-hours."]}}